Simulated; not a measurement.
{"formula": "Ag6ZnAl3", "space_group": "P2_1/m", "property": "orbital make-up of the electronic states", "method": {"name": "r²SCAN, with Löwdin's projections of the states", "program": "our DFT code", "known_error": "In our tests on 61 crystals, our DFT code and VASP agreed within 0.05 eV on a centre and 1 point on a share nine times in ten, but another choice of orbitals often changes a share by 10 to 60% of itself, and typically moves a centre by 0.1 eV, or by 0.3 for an early metal's d and 0.7 for a metal's p."}, "notes": ["Our DFT code projects the states on free atoms' orbitals, made orthogonal by Löwdin's method, and our own script averages over energy, so counts and shares are approximate.", "A shell's centre is the mean energy of the middle 80% of its filled states, over all its element's atoms, and its marks are the means around their 10% and 90% points. Its count includes its share of the bonds, so a formally empty shell has one too.", "In our tests against measurement (in arXiv:1505.05245 and arXiv:2007.11150), r²SCAN put the d states of Zn and Cd 1.6 to 3.2 eV too high.", "Energies are from the Fermi level, and states are counted down to −12 eV, or −17 for Zn 3d and Al 3p. A shell may have gaps between its marks, so its centre is a mean and needn't be a level. Weight in a distant band can pull a mark far out, and the centre too.", "Densities of states are of both spins, and are converged to about 5%, except beside narrow peaks and in dips. Those at the Fermi level are averaged over about 0.1 eV, so beside a steep edge they take in its tail."], "caution": "Some of these results are doubtful; see the notes after them.", "values": {"filled_shells": {"Ag 4d": {"electrons_per_atom": 9.8, "centre_eV": -5.48, "lower_mark_eV": -6.8, "upper_mark_eV": -4.1}, "Zn 3d": {"electrons_per_atom": 10.0, "centre_eV": -7.79, "lower_mark_eV": -8.0, "upper_mark_eV": -7.0}, "Al 3p": {"electrons_per_atom": 2.6, "centre_eV": -3.94, "lower_mark_eV": -7.7, "upper_mark_eV": -0.7}}, "states_at_the_fermi_level_per_eV_per_atom": 0.28, "mean_states_per_eV_per_atom_in_ranges_from_the_fermi_level": {"−1.5 to 0 eV": 0.28, "−0.3 to 0 eV": 0.26, "0 to 0.3 eV": 0.27, "0 to 1.5 eV": 0.23}, "shares_at_the_fermi_level_percent": {"Al 3p": 37, "Ag 4d": 11, "the rest": 52}, "states_at_the_fermi_level_per_eV_per_atom_of_its_element": {"Ag 4d": 0.05, "Zn 3d": 0.006, "Al 3p": 0.34}}, "structure": {"cell": {"a": 7.561, "b": 4.597, "c": 9.9, "beta": 108.71}, "sites": [["Ag", "2e", 0.016, 0.25, 0.1714], ["Ag", "2e", 0.194, 0.25, 0.9627], ["Ag", "2e", 0.1936, 0.25, 0.4695], ["Ag", "2e", 0.5982, 0.25, 0.0681], ["Ag", "2e", 0.598, 0.25, 0.5819], ["Ag", "2e", 0.7898, 0.25, 0.3617], ["Zn", "2e", 0.997, 0.25, 0.6625], ["Al", "2e", 0.3929, 0.25, 0.7701], ["Al", "2e", 0.4017, 0.25, 0.2705], ["Al", "2e", 0.8013, 0.25, 0.8726]], "relaxed_in": "r²SCAN", "starting_structure": "a calculated one from the Alexandria database"}, "ground_state": {"method": "r²SCAN", "program": "our DFT code", "energy_above_hull_meV_per_atom": 19, "magnetic_order": "none"}, "notes_on_the_results": {"notes": ["Within 1.5 eV of the Fermi level the density of states, per eV and atom and averaged over about 0.1 eV, is highest (0.30) at −0.65 eV. Within 1.5 eV of the Fermi level it is lowest (0.18) at +1.20 eV.", "The rest of the states lies in shells that aren't named, such as most elements' outer s, or in no orbital, as between the atoms. At the Fermi level it is so large that the named shells are a poor description. Most metals' empty p shells aren't projected on, so their neighbours' counts and shares take in part of that weight."]}, "run_times": {"this_property": ["Our DFT code, r²SCAN single point with density of states (20 atoms, 160 k-points, 882-point k-mesh for the density of states): 2.2 min on 16 vCPUs (Intel Xeon)."]}}